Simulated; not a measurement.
{"formula": "RbBiBr4", "space_group": "C2/c", "property": "relaxed structure and formation energy", "method": {"name": "r²SCAN+rVV10", "program": "dft"}, "notes": ["A learned potential took the relaxation's first steps, and DFT finished it. No distortion of lower symmetry was looked for, except any that an order of spins or orbitals brings, so the crystal may be unstable against one.", "The values with spin–orbit coupling rest on a further run, with no atom moved. All the others leave it out. In our tests on four compounds of Pb, formation energies lay 0.12 eV per atom below measured enthalpies on average without the coupling, and 0.03 below with it.", "The hull is built from a list of measured and predicted phases of these elements, in the same method. Most of those were relaxed by a learned potential and then loosely by DFT, which in a few left the potential's cell as it was.", "Without spin–orbit coupling, which lowers free atoms of Tl, Pb, Bi and Po, the cohesive energy is too high.", "A label such as Br1 counts that element's sites, in the structure's order.", "The formation energy is relative to bcc Rb, rhombohedral Bi and solid Br₂.", "Our list of phases has no other structure of this formula, so none was compared.", "Without spin–orbit coupling, the gap in r²SCAN+rVV10 of a compound of Pb, Bi or Po can be far wider than the real one, as it is in PbTe and Bi₂Te₃.", "With spin–orbit coupling a gap in r²SCAN+rVV10 is usually too narrow, so it needn't be nearer the real one than the gap without."], "caution": "Some of these results are doubtful; see the notes after them.", "values": {"formation_energy_eV_per_atom": -1.208, "energy_above_hull_meV_per_atom": 40, "cohesive_energy_eV_per_atom": 2.76, "band_gap_eV": 3.6, "gap_is_direct": false, "least_direct_gap_eV": 3.62, "density_g_per_cm3": 4.32, "volume_Å3_per_atom": 39.37, "magnetic_order": "none", "formation_energy_with_spin_orbit_eV_per_atom": -1.145, "band_gap_with_spin_orbit_eV": 2.53, "least_direct_gap_with_spin_orbit_eV": 2.59, "dimensions_of_bonding": 3, "is_polar": false, "nearest_neighbours_Å": {"Bi–Br": 2.77, "Rb–Br": 3.37}, "neighbours": {"Rb": "8 Br (6 at 3.37 to 3.61 and 2 at 4.06 Å)", "Bi": "6 Br (2 at 2.77, 2 at 2.87 and 2 at 3.00 Å) [BiBr₆ octahedron, angles 80 to 102°]", "Br1": "2 Bi at 2.87 and 3.00 Å (94° apart) and 1 Rb at 3.37 Å", "Br2": "1 Bi at 2.77 Å and 3 Rb (1 at 3.43, 1 at 3.61 and 1 at 4.06 Å)"}, "lowest_mixture_of_other_formulas": [{"formula": "Rb3Bi2Br9", "space_group": "P2_1/c", "share_of_atoms": 0.778, "formation_energy_eV_per_atom": -1.372, "structure_is_from": "the Materials Project"}, {"formula": "BiBr3", "space_group": "C2/m", "share_of_atoms": 0.222, "formation_energy_eV_per_atom": -0.814, "structure_is_from": "the Materials Project"}], "energy_above_that_mixture_meV_per_atom": 40}, "structure": {"cell": {"a": 7.78, "b": 19.405, "c": 6.576, "beta": 107.85}, "sites": [["Rb", "4e", 0, 0.1859, 0.25], ["Bi", "4e", 0, 0.4295, 0.25], ["Br", "8f", 0.2231, 0.4518, 0.6809], ["Br", "8f", 0.2377, 0.33, 0.1946]], "relaxed_in": "r²SCAN+rVV10", "before_relaxation": {"source": "a calculated one from the Alexandria database", "space_group": "C2/c", "cell": {"a": 9.361, "b": 18.567, "c": 7.37, "beta": 116.67}, "sites": [["Rb", "4e", 0, 0.1753, 0.25], ["Bi", "4e", 0, 0.4328, 0.25], ["Br", "8f", 0.1943, 0.4464, 0.6853], ["Br", "8f", 0.2092, 0.33, 0.2335]]}}, "notes_on_the_results": {"notes": ["The crystal's relaxation moved far from the starting structure.", "Through its 6 Br, Bi shares edges with 2 Bi. That count leaves out Rb.", "No moments survive from a start with parallel spins.", "The band gap is indirect, from a point near k = (0.58, 0, −0.05) to a point near k = (0.3, 0, −0.53). The least direct gap lies at a point near k = (0.53, 0, −0.09). Here k is in the reciprocal axes of the conventional cell."], "on_the_method": {"known_error": "On compounds with a large volume per atom in our tests, it missed measured formation enthalpies by 0.06 eV per atom and volumes by 1.7% on average. Its competing phases and elements may have used any of our builds. Put on one zero, their energies agreed within 0.13 meV per atom in nine of ten, but about one magnetic run in fifty ended in another state."}}, "run_times": {"relaxation_and_ground_state": ["The learned potential PET-MAD, first guess at the structure, which DFT may not use (12 atoms): 17 s on 4 vCPUs (AMD EPYC).", "r²SCAN+rVV10 single point, 2 runs (12 atoms): 8 s (15 k-points) and 25 s (20 k-points, spin-polarised) on 4 vCPUs.", "r²SCAN+rVV10 relaxation, 3 runs (12 atoms): from 8 s (20 k-points, 2 steps) to 19 s (80 k-points, 2 steps) on 16 vCPUs (Intel Xeon), summing to 41 s.", "r²SCAN+rVV10 single point with band energies, 3 runs (12 atoms, 20 k-points): from 6 s (bands at 63 k-points) to 18 s (bands at 82 k-points) on 16 vCPUs, summing to 33 s.", "r²SCAN+rVV10+SOC single point with band energies, 2 runs (12 atoms, 15 k-points): 9 s (bands at 14 k-points) and 19 s (with a search for the band edges over many further k-points) on 16 vCPUs (Intel Xeon).", "Together these used 31 vCPU-minutes."]}}